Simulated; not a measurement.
{"fragment": "CoCl2", "formula": "CoCl2", "covered_by": "CH3*, 6 in the cell, or 5.4 a nm²", "face": "CoSi₂(111)", "about": "Part of a network of reactions for the thermal atomic layer deposition of CoSi2 on itself. The slab was cut from the crystal at rev-vdW-DF2's lattice (a = 5.349 Å), and is 10.7 Å thick, with its lowest 50% of atoms held and Si outermost. In rev-vdW-DF2 it had the lowest surface energy of 18 endings of 9 low-index faces that aren't polar, each in its smallest cell, at chemical potentials midway between those of the film's equilibria with its two neighbouring solids. In rev-vdW-DF2's tests of this slab with Cl, CO and an adatom, a finer k-mesh than the energies' moved an energy of adsorption by up to 0.02 eV (1.6%), a wider cell (where the site was the same) by 0.01 eV (1.2%), and more held layers by 0.09 eV (7.5%), where the percentages are of those energies' mean size.", "method": "Plane-wave PAW DFT in our DFT code. rev-vdW-DF2 made the structures and vibrations, from starts that learned potentials proposed, and r²SCAN+rVV10, optB88-vdW and RPBE are single points on those structures. optB88-vdW is close kin to rev-vdW-DF2, so their agreement shows little. RPBE has no dispersion, so it binds large fragments too weakly, to the slab and to each other. A star marks what is adsorbed. Energies are electronic, with no zero-point energy unless they say so. PET-MAD ran with D3 dispersion. The slab is Co36Si72, with its lowest 54 atoms held, in a cell of 1.12 nm² by 27.5 Å, with a dipole correction. Its k-mesh is 2×2 shifted for structures and 3×3 shifted for energies, which are extrapolated from a Gaussian smearing of 0.2 eV. Each energy had a search for lower electronic states. rev-vdW-DF2's also tested for a magnet, and the other methods have spin only where it found one. In a bond or a structure the slab's atoms are marked (s) and the layer's (l), and z is from the slab's highest atom under the layer alone. Atoms count as bonded within 1.22 times the sum of their covalent radii plus 0.1 Å, and hollows of different stacking aren't told apart. Wavenumbers are with the slab held still, so by the reduced mass the stretch of a bond to one of its atoms is too low, by up to about half where that atom is much the lighter. The layer is held still too, so the stretch of a heavy atom's bond to one of its light atoms can be several times too low. The layer's copies are spectators, and whatever the equation names is added to them. Every structure has that same count, which stay whole on the slab but are arranged anew, and its energy is taken against the layer alone, as its own search arranged it, which needn't be the lowest way. What is added can squeeze the spectators into the rest of a small cell, which can cost more than on a wide face at this coverage. Only a metal atom that is added, bare or in a complex, may bond to spectators, and not if one of its ligands is their like. Any other bond to one counts as another species, and so as another step. Whether such a layer would form, or last at a process's temperature, isn't tested here.", "the_layer_alone_in_rev-vdW-DF2": {"copies_by_their_bonds": {"C to 1 Si": 6}, "it_rebuilds_the_face": "It moves atoms of the slab by up to about 0.9 Å."}, "known_errors": ["Against 9 binding energies of H, O and small molecules on Ru, Rh and Ir, derived from measurements, the mean absolute error was 0.33 eV (29% of the mean size) in rev-vdW-DF2, 0.49 (43%) in r²SCAN+rVV10, 0.33 (29%) in optB88-vdW and 0.29 (25%) in RPBE. In rev-vdW-DF2, all of them were too strong. RPBE's error is mostly that of NH₃ and two alkanes, which it binds too weakly or not at all. In rev-vdW-DF2, 7 differences between them of over 0.2 eV (0.61 on average) were 25% off, and 100% had the right sign. So rev-vdW-DF2 missed our pass mark (0.2 eV and 25%, with differences under 50% off and 85% right in sign). Trends between faces are barely tested. No measured case had a halogen, a precursor or a large ligand, or was on Mo or a compound.", "In all 26 whole reactions that were checked against tabulated enthalpies (of metal halides, carbonyls and RuO₄), all four methods put the way from the gaseous precursor to the film too far uphill, by a mean 1.6 to 1.9 eV a molecule (47% to 57% of the mean size). Their spread doesn't show this error, and how it's shared among the steps is unknown.", "That check is of clean faces. Among spectators only two values were checked, water's binding among O on Ru and CO's barrier to burning among O on Rh (with 0.44 of a layer, against the measured 0.5), and the mean absolute error was 0.18 eV (20% of the mean size) in rev-vdW-DF2, 0.33 (37%) in r²SCAN+rVV10, 0.18 (21%) in optB88-vdW and 0.27 (30%) in RPBE. These are too few for a pass.", "A lower arrangement may exist. A fragment that is no step's reactant has seldom had such a start.", "Of 161 random states and tops on covered faces, a search twice as long from another seed found one lower by over 0.1 eV for 29 (18%), by 1.12 eV at most, and only a higher one for 25. It found one for 1 of the 2 that had none.", "In 14 random cases with no spin in the narrower cells, VASP's r²SCAN+rVV10 gave the saddles' heights over their two ends within 0.008 eV of this program's on average (1.0% of their mean size), and 0.04 eV at worst."], "search": "The learned potential PET-MAD relaxed 112 starts, and then 96 changes to the lowest. The starts brought the free molecule down onto the layer or into a hole in it, or took its poses from the clean face, so a lower form may lie behind a barrier. Some were set aside, as it broke up (2 starts). Another learned potential relaxed the lowest again. DFT relaxed 2 of the proposed structures.", "reaction": "CoCl2(g) → CoCl2*", "its_energy_eV": {"covered": {"rev-vdW-DF2": -3.99, "r²SCAN+rVV10": -3.33, "optB88-vdW": -3.88, "RPBE": -2.53, "range": "1.46 eV, 43% of their mean size (0.66 eV without RPBE)", "signs": "agree"}, "clean": {"rev-vdW-DF2": -3.55, "r²SCAN+rVV10": -2.99, "optB88-vdW": -3.37, "RPBE": -2.37}}, "rise_from_the_clean_face_eV": {"rev-vdW-DF2": -0.43, "r²SCAN+rVV10": -0.34, "optB88-vdW": -0.51, "RPBE": -0.16, "range": "0.35 eV, 97% of their mean size (0.17 eV without RPBE)", "signs": "agree"}, "entrance": "PET-MAD pressed the molecule through the layer onto the slab and lifted it off in several ways, and DFT relaxed only the highest point of the lowest one or two, with the height of its centre held and springs that keep its bonds from stretching far, which can raise it. A point whose layer then moved by over 0.8 Å is passed over, so the easiest way in may be lower. It lay 2.7 Å from the slab, and at -0.77 eV against the free molecule in rev-vdW-DF2. So no clear barrier over the gas was seen, but the potential may hide one further in. The layer moved by up to 0.4 Å in that relaxation, so a point further in may lie higher.", "in_rev-vdW-DF2": {"bonded": "Co to 3 Co and 4 Si; Cl to 1 Si (×2)", "bonded_on_the_clean_face": "Co to 3 Co and 4 Si; Cl to 1 Si (×2)", "bonds_to_the_slab_Å": {"Co1–Si(s)": [2.26, 2.27, 2.36, 2.38], "Co1–Co(s)": [2.66, 2.67, 2.79], "Cl2–Si(s)": [2.24], "Cl3–Si(s)": [2.24]}, "own_bonds_Å": {"Co1–Cl2": 2.39, "Co1–Cl3": 2.4}, "bader_charge_e": -1.29, "bader_charges_e": {"Co1": 0.0, "Cl2": -0.65, "Cl3": -0.64}, "work_function_eV": {"the_layer_alone": 4.23, "with_it": 4.54}, "to_the_nearest_spectators_Å": ["Cl2–H(l) 2.67", "Cl3–H(l) 2.88", "Cl3–H(l) 2.93"], "structure_Å": "Co1 0.00 0.00 0.66; Cl2 -1.59 1.03 2.12; Cl3 0.17 -1.91 2.12; Si(s) -0.06 -0.03 -1.59; Co(s) -1.94 -1.09 -1.02; Co(s) -0.07 2.10 -0.98; Co(s) 1.79 -1.10 -0.97; Si(s) 1.87 1.09 0.00; Si(s) -1.99 1.08 -0.08; Si(s) -0.07 -2.24 -0.09; H(l) -0.69 3.54 2.29; H(l) -2.68 -2.32 2.20; H(l) 1.48 -4.52 2.31"}, "doubts": ["Some of these results are doubtful; see the notes after them."], "notes_on_the_results": {"doubts": ["CoCl2*, with the layer, moves an atom of the slab by about 0.93 Å, so it doesn't simply lie on the face as that was cut."]}, "run_times": ["a search for a fragment's layers with the learned potential PET-MAD (168 atoms): 4,833 s on 16 vCPUs (AMD EPYC).", "anneals by molecular dynamics, and relaxations with a learned potential, and not DFT (132 atoms): 98 s on one shared H100.", "relaxations with a learned potential, and not DFT, 2 runs (132 to 135 atoms): 1 to 2 s each on one shared H100.", "rev-vdW-DF2 relaxation of a slab in our DFT code, 7 runs (132 to 135 atoms): 60 to 472 s each on 16 vCPUs (AMD EPYC, Intel Xeon).", "rev-vdW-DF2 single point on a slab in our DFT code, with a search for lower electronic states, 7 runs (132 to 135 atoms): 27 to 1,141 s each on 16 vCPUs (AMD EPYC, Intel Xeon).", "a search for a fragment's poses with the learned potential PET-MAD (111 atoms): 1,272 s on 16 vCPUs (AMD EPYC).", "a search for a fragment's poses among spectators with the learned potential PET-MAD (135 atoms): 1,765 s on 16 vCPUs (AMD EPYC).", "r²SCAN+rVV10 single point on a slab in our DFT code, with a search for lower electronic states, 4 runs (132 to 135 atoms): 154 to 247 s each on 16 vCPUs (AMD EPYC).", "optB88-vdW single point on a slab in our DFT code, with a search for lower electronic states, 4 runs (132 to 135 atoms): 50 to 184 s each on 16 vCPUs (AMD EPYC, Intel Xeon).", "RPBE single point on a slab in our DFT code, with a search for lower electronic states, 4 runs (132 to 135 atoms): 42 to 147 s each on 16 vCPUs (AMD EPYC, Intel Xeon).", "rev-vdW-DF2 force constants of an adsorbate by finite differences in our DFT code (135 atoms): 268 s on 16 vCPUs (AMD EPYC).", "rev-vdW-DF2 relaxation with a molecule's height held in our DFT code, with the learned potential PET-MAD choosing the steps, 2 runs (135 atoms): 937 to 1,256 s each on 16 vCPUs (Intel Xeon).", "rev-vdW-DF2 single point on a slab in our DFT code, with a search for lower electronic states (135 atoms): 456 s on 32 vCPUs (AMD EPYC).", "r²SCAN+rVV10 single point on a slab in our DFT code, with a search for lower electronic states (135 atoms): 702 s on 32 vCPUs (AMD EPYC).", "optB88-vdW single point on a slab in our DFT code, with a search for lower electronic states (135 atoms): 409 s on 32 vCPUs (AMD EPYC).", "RPBE single point on a slab in our DFT code, with a search for lower electronic states (135 atoms): 295 s on 32 vCPUs (AMD EPYC)."]}